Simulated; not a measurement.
{"formula": "Ca4Al6O12Te", "space_group": "I-43m", "property": "lattice thermal conductivity", "of": {"temperature_K": 300}, "method": {"name": "the phonons' Boltzmann equation with three-phonon, four-phonon and isotope scattering, and wave-like tunnelling between branches, on forces from r²SCAN", "program": "The DFT code, phono3py 4.13 and FourPhonon 1.3, with our own scripts for the force constants and the isotopes' scattering", "known_error": "In our test of r²SCAN near 300 K on 44 crystals that are bonded in three dimensions, it lay typically 13% above single crystals' measured values and 50% above polycrystals', and one in ten was off by a factor of 2. Our tests used an earlier version of our scripts."}, "notes": ["The crystal is taken as perfectly ordered, and any mixing of its elements on one kind of site, as in a solid solution, would usually lower the conductivity, and greatly if their masses differ widely.", "The conductivity is a mean over directions, for the perfect lattice as it is at 0 K, whether or not that survives to this temperature.", "The force constants were fitted to the forces in 48 randomly displaced supercells, with Born charges found by perturbation theory with r²SCAN.", "The strongest bonds set the cubic forces' share, which says little of a loosely held atom.", "The carriers' medians are weighted by the heat that each mode carries, and that of the free path needn't be the product of the other two. These medians follow whichever modes still carry the heat, so more scattering can raise them.", "Branches are counted from the lowest at each wavevector.", "The phonons' mesh has 343 wavevectors, and a listed mode's share of the heat is that of all its equivalent wavevectors together. The modes nearest Γ also stand for the longer waves that the mesh misses, so their shares, and those of the lowest frequencies, depend on the mesh. The four-phonon rates are sampled at random, so the lifetime and share of a mode that is scattered mostly that way can be far off.", "Tunnelling between branches is in the conductivity, and is left out of the shares of the heat and of the medians.", "The grains' walls are taken to scatter every phonon.", "Wavevectors q are in the reciprocal axes of the conventional cell.", "The values leave out spin–orbit coupling.", "The remaining notes are on the crystal's structure and ground state.", "The gap in r²SCAN is typically 20 to 30% too narrow, by our tests.", "With spin–orbit coupling a gap in r²SCAN is usually too narrow, so it needn't be nearer the real one than the gap without."], "structure": {"cell": {"a": 9.161}, "sites": [["Ca", "8c", 0.1968, 0.1968, 0.1968], ["Al", "12d", 0.25, 0.5, 0], ["O", "24g", 0.1504, 0.1504, 0.4371], ["Te", "2a", 0, 0, 0]], "relaxed_in": "r²SCAN", "starting_structure": "a calculated one from the Materials Project"}, "values": {"conductivity_W_per_m_K": 2.6, "isotopically_pure_conductivity_W_per_m_K": 2.6, "conductivity_in_100_nm_grains_W_per_m_K": 2.1, "frequency_below_which_heat_is_carried_in_100_nm_grains_cm-1": {"50%": 97, "90%": 413}, "percent_of_heat_by_the_lowest_three_branches_in_100_nm_grains": 36, "lattice_thermal_diffusivity_mm2_per_s": 1.5, "isochoric_heat_capacity_MJ_per_m3_K": 1.76, "heat_carriers": {"median_free_path_nm": null, "median_speed_km_per_s": 2.5, "median_lifetime_ps": null, "percent_of_heat_capacity_that_carries_half_the_heat": null}, "frequency_below_which_heat_is_carried_cm-1": {"50%": 54, "90%": 373}, "percent_of_heat_by_frequency_cm-1": {"0 to 50": 47, "50 to 100": 15, "100 to 150": 9, "150 to 200": 7, "200 to 250": 3, "250 to 300": 3, "300 to 350": 3, "350 to 400": 4, "400 to 450": 2, "450 to 500": 2, "over 500": 5}, "percent_of_heat_by_branch": {"1": 28, "2": 19, "3": 3, "4": 4, "5": 2, "6": 3, "7 to 69": 40}, "modes_that_carry_the_most_heat": [{"branch": 1, "at": "q = (1/7, 1/7, 0)", "equivalent_wavevectors": 12, "frequency_cm-1": 20, "speed_km_per_s": 2.6, "lifetime_ps": null, "percent_of_heat": null}, {"branch": 2, "at": "q = (1/7, 1/7, 0)", "equivalent_wavevectors": 12, "frequency_cm-1": 27, "speed_km_per_s": 3.2, "lifetime_ps": null, "percent_of_heat": null}, {"branch": 1, "at": "q = (2/7, 1/7, 1/7)", "equivalent_wavevectors": 24, "frequency_cm-1": 36, "speed_km_per_s": 2.0, "lifetime_ps": null, "percent_of_heat": null}, {"branch": 2, "at": "q = (2/7, 0, 0)", "equivalent_wavevectors": 6, "frequency_cm-1": 36, "speed_km_per_s": 2.8, "lifetime_ps": null, "percent_of_heat": null}, {"branch": 1, "at": "q = (2/7, 0, 0)", "equivalent_wavevectors": 6, "frequency_cm-1": 36, "speed_km_per_s": 2.8, "lifetime_ps": null, "percent_of_heat": null}, {"branch": 3, "at": "q = (3/7, 2/7, 1/7)", "equivalent_wavevectors": 48, "frequency_cm-1": 54, "speed_km_per_s": 2.4, "lifetime_ps": null, "percent_of_heat": null}, {"branch": 1, "at": "q = (5/7, 1/7, 0)", "equivalent_wavevectors": 24, "frequency_cm-1": 40, "speed_km_per_s": 1.8, "lifetime_ps": null, "percent_of_heat": null}, {"branch": 1, "at": "q = (3/7, 2/7, 1/7)", "equivalent_wavevectors": 48, "frequency_cm-1": 36, "speed_km_per_s": 1.7, "lifetime_ps": null, "percent_of_heat": null}], "heat_capacity_weighted_anharmonic_linewidth_percent_of_frequency": 3.1, "cubic_forces_at_classical_thermal_displacements_percent_of_harmonic": 15, "four_phonon_percent_of_heat_carrying_phonons_scattering": 26, "tunnelling_percent_of_conductivity": 21}, "ground_state": {"method": "r²SCAN", "program": "dft", "energy_above_hull_meV_per_atom": 0, "magnetic_order": "none"}, "notes_on_the_results": {"notes": ["The isotopes' scattering is by Tamura's formula, with each atom's density of modes from our own sum over 14,492 wavevectors, in place of phono3py's widths. The Boltzmann equation's time includes two further solutions that were made as checks.", "The conductivity may not be converged, since in the relaxation-time approximation it changes by 17% between a coarser mesh of phonons and this one.", "In a piezoelectric crystal single modes' lifetimes are sensitive to the dynamical quadrupoles, which are left out. So the listed modes have no lifetimes or shares of the heat, and only the speed is given for the carriers.", "The conductivity would be 35% higher without four-phonon scattering, and unchanged in the relaxation-time approximation.", "Our own correction for the longest sound waves, which phono3py's mesh samples poorly, gives 10% of the conductivity.", "Tunnelling isn't calculated again for the mean values without four-phonon scattering, with one isotope of each element and in grains, but is held at 0.55 W/(m K).", "By the fitted force constants, the lowest optical mode at Γ is 49 cm⁻¹, with 50% of its kinetic energy on O, 35% on Ca and 15% on Al; and the lowest mode of the waves that double the cell, at N, is 25 cm⁻¹, with 54% of its kinetic energy on Te, 23% on Ca and 16% on O. Under 40 cm⁻¹ the fit can be off by tens of cm⁻¹, and can hide a weak instability.", "A separate calculation of its harmonic spectrum, by frozen waves, found no imaginary mode at its own wavevectors."]}, "run_times": {"this_property": ["Drawing of randomly displaced supercells: 2 s on 4 vCPUs (AMD EPYC).", "r²SCAN single point, 30 runs: from 8 s (92 atoms, 1 k-point) to 74 s (115 atoms, 2 k-points) on 4 vCPUs, summing to 14 min.", "r²SCAN single point, 19 runs: from 6 s (92 atoms, 2 k-points) to 30 s (92 atoms, 4 k-points) on 16 vCPUs, summing to 4.4 min.", "r²SCAN single point, 3 runs (115 atoms): from 3 s (4 k-points) to 3 s (2×2×2 k-mesh) on one H100 GPU, summing to 9 s.", "r²SCAN DFPT permittivity and Born charges with their ground state (23 atoms, 3×3×3 k-mesh, further k-points of its own for the field's response): 16 s on 16 vCPUs (AMD EPYC).", "phono3py and FourPhonon, phonon Boltzmann transport with three-phonon scattering and randomly sampled four-phonon processes, after a fit of force constants to given forces (23 atoms, 343 three-phonon q-points): 3.0 min on 16 vCPUs (AMD EPYC).", "Together these used 3.0 vCPU-hours and 9 s of an H100."]}}